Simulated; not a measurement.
{"formula": "KTcCl5", "space_group": "P-1", "property": "magnetic ground state among collinear orders", "method": {"name": "r²SCAN+rVV10", "program": "dft", "known_error": "On insulators without a U in our tests, it told rightly whether a magnet has a net moment or is an antiferromagnet in 124 of 135, missed measured ordered moments by 0.4 μB on average, and gave an order to 9 of 22 that really have none. Its competing phases and elements may have used any of our builds. Put on one zero, their energies agreed within 0.13 meV per atom in nine of ten, but about one magnetic run in fifty ended in another state."}, "notes": ["The moments are spins alone, and a site's is that within a sphere whose radius is about 0.4 of its atom's shortest bond. That holds only a third to three quarters of a 4d or 5d ion's spin.", "A label such as Tc1 counts that element's sites, in the structure's order.", "Without a U, the gap in r²SCAN+rVV10 of a compound with moments on an open d shell can be several times too narrow."], "caution": "Some of these results are doubtful; see the notes after them.", "structure": {"cell": {"a": 6.548, "b": 6.887, "c": 8.872, "alpha": 77.15, "beta": 69.12, "gamma": 72.16}, "sites": [["K", "2i", 0.1534, 0.5388, 0.7263], ["Tc", "1a", 0, 0, 0], ["Tc", "1f", 0.5, 0, 0.5], ["Cl", "2i", 0.1322, 0.0381, 0.7044], ["Cl", "2i", 0.2429, 0.176, 0.014], ["Cl", "2i", 0.2598, 0.6857, 0.0228], ["Cl", "2i", 0.3368, 0.3076, 0.3639], ["Cl", "2i", 0.3785, 0.8088, 0.3779]], "relaxed_in": "r²SCAN+rVV10", "starting_structure": "a calculated one from the Alexandria database"}, "values": {"magnetic_order": "antiferromagnetic", "kind_of_order_is_decided_in_this_method": true, "net_moment_μB_per_formula_unit": 0.0, "site_moments_μB": {"Tc1": [1.95, -1.95], "Tc2": [1.98, -1.98], "Cl5": [0.08, -0.08], "Cl3": [0.09, -0.09], "Cl2": [0.09, -0.09], "Cl4": [0.08, -0.08]}, "list_of_orders": [{"order": "the ground state's order (spins opposed in none of the Tc1–Tc2 pairs at 4.48 Å, all at 6.38 Å and all of the Tc1–Tc1 pairs at 6.89 Å)", "energy_meV_per_magnetic_atom": -8.2}, {"order": "spins opposed in none of the Tc1–Tc2 pairs at 4.48 Å, all at 6.38 Å and none of the Tc1–Tc1 pairs at 6.89 Å", "energy_meV_per_magnetic_atom": -4.0}, {"order": "spins opposed in none of the Tc1–Tc2 pairs at 4.48 Å, none at 6.38 Å and all of the Tc1–Tc1 pairs at 6.89 Å", "energy_meV_per_magnetic_atom": -3.9}, {"order": "parallel spins", "energy_meV_per_magnetic_atom": 0}, {"order": "spins opposed in all of the Tc1–Tc2 pairs at 4.48 Å, none at 6.38 Å and all of the Tc1–Tc1 pairs at 6.89 Å", "energy_meV_per_magnetic_atom": 3.5}]}, "ground_state": {"method": "r²SCAN+rVV10", "program": "dft", "energy_above_hull_meV_per_atom": 51}, "notes_on_the_results": {"notes": ["By their coarse meshes of k-points, the list's energies can be several meV off.", "The crystal's relaxation began in space group C2/c with 14 atoms in the primitive cell, and didn't keep that symmetry.", "Spins are parallel out to 4.48 Å, and opposed in all of the Tc1–Tc2 pairs at 6.38 Å and in all of the Tc1–Tc1 pairs at 6.55 Å. The spins form alternating (111) layers, 5.2 Å apart.", "This is the lowest state found from 27 collinear starts. The list's distances and energies, per Tc, are from rougher runs with fewer k-points, on one structure close to the final one. With the two compared states relaxed and with the full k-points, this state lies 8.1 meV per Tc below parallel spins. The list leaves out further states, from +6.5 up.", "Parallel spins gain 366 meV per Tc by a distortion that changes the crystal's symmetry, to which an opposed order led, and the comparison allows for that."]}}